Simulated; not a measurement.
{"formula": "NdTe3", "space_group": "Cmcm", "property": "Seebeck coefficient against doping and temperature", "of": {"carriers": "holes"}, "method": {"name": "Boltzmann equation at a constant relaxation time, on r²SCAN's bands with spin–orbit coupling and without rVV10", "program": "VASP 6.6.1 and BoltzTraP2 26.3.1", "known_error": "In our tests on six undoped semimetals at 300 K, it had the wrong sign in four, and missed the measured coefficients by 9 to 177 μV/K. In later tests with our DFT code on ScAs and WSi₂, whose bands overlap by over 1 eV, it had the right signs, and missed their small coefficients by up to 7 μV/K. Our only test on a doped crystal whose bands overlap by over 0.1 eV in r²SCAN was Cu₃SbSe₄, which is really a semiconductor, and there it missed measured coefficients by up to 340 μV/K."}, "notes": ["The bands are VASP's, with its own PAW files, since our DFT code can't give spin–orbit coupling with the PAW files that we made to hold 4f in the core. So their gap without the coupling can differ from the ground state's.", "Each mass is that of one parabolic band with as many holes and the same conductivity or Seebeck coefficient. Those are of the holes alone, and count the undoped crystal's own among them. The Seebeck mass is null where no such band was found.", "While one sign of carrier conducts, the coefficient depends on how the relaxation time changes with energy, and not on its length. The second set of values has scattering in proportion to the density of states, which in doped crystals missed measurements by more, nearly always falling short, and sometimes had the wrong sign. Among undoped semimetals it had the measured sign in CoSi, NbP, NbAs, TaAs and ScAs, but on r²SCAN's bands not in Fe₂VAl.", "Doping only moves the Fermi level in the static crystal's bands, which is crude at 10²¹ per cm³. Phonon drag and polarons are left out, and whether the crystal can be so doped or so heated isn't calculated.", "The remaining notes are on the crystal's structure and ground state.", "Nd is calculated as trivalent, with its 4f electrons held in the core, so their moment and levels are left out. Its PAW file is pslibrary's, regenerated with an added f projector that was set by agreement with VASP.", "The ground state's values with spin–orbit coupling are our DFT code's without it, plus the changes that VASP finds in r²SCAN, since our DFT code can't add it with our PAW files that hold 4f electrons in the core."], "caution": "Some of these results are doubtful; see the notes after them.", "structure": {"cell": {"a": 4.336, "b": 26.269, "c": 4.4}, "sites": [["Nd", "4c", 0, 0.169, 0.25], ["Te", "4c", 0, 0.2946, 0.25], ["Te", "4c", 0, 0.5713, 0.25], ["Te", "4c", 0, 0.9285, 0.25]], "relaxed_in": "r²SCAN+rVV10", "starting_structure": "a measured one from the Crystallography Open Database"}, "values": {"seebeck_coefficient_microvolt_per_K": null}, "ground_state": {"method": "r²SCAN+rVV10", "program": "our DFT code", "energy_above_hull_meV_per_atom": 0, "magnetic_order_without_4f_moments": "none"}, "notes_on_the_results": {"notes": ["The interpolation puts a band edge 45 meV beyond every calculated level, which is more than our check allows. So the figures are only a guide, and aren't counted as this crystal's values.", "The undoped crystal's own electrons and holes change the coefficient by 10 μV/K or more up to 10²⁰ per cm³ at 300 K, up to 10²¹ at 600 K and up to 10²¹ at 900 K, and the second set's often at heavier doping and lower temperature too. Those values, of which some even have their sign reversed, hang on the overlap, and on giving electrons and holes the same relaxation time. r²SCAN can close a real gap.", "The bands have an overlap of 4.12 eV, against an overlap of 4.36 eV without spin–orbit coupling. A narrow gap or an overlap can change much with the method, and these results with it. The 4f electrons of Nd are held in the core. That leaves out their moments, which would scatter the carriers, and their levels, which may lie in the gap and trap them.", "Within 0.3 eV of their top, the valence bands have maxima at the zone-boundary point k = (0.5, 0.5, 0.5) (one valley). Here k is in the reciprocal axes of the conventional cell. Valleys with a barrier of under 15 meV between them count as one.", "BoltzTraP2 interpolated the bands from 796 k-points that symmetry leaves distinct, and misses further points in and around the overlap by about 6 meV.", "If the real crystal has a gap, even HSE06 may leave it too narrow or closed, since the structure was relaxed without one, which can move the bonds that set it.", "The undoped values hang on the overlap, and the coefficient above all on the assumption that electrons and holes have the same relaxation time.", "The values without an axis are for grains of all orientations side by side. It can conduct under 5% as well along b as it does at best, so the coefficient there is of little use, and a few carriers of the other sign can set it.", "No doping that was calculated gives the coefficient the carriers' own sign, so they have no power factor."]}, "run_times": {"this_property": ["VASP, r²SCAN single point, 2 runs (8 atoms): 53 s (36 k-points, light settings) and 2.7 min (243 k-points) on 4 vCPUs.", "VASP, r²SCAN single point with band energies (8 atoms, 243 k-points, bands at 114 k-points): 2.9 min on 16 vCPUs (AMD EPYC).", "VASP, r²SCAN+SOC single point with band energies, 4 runs (8 atoms, 200 k-points): from 21 min (bands at 50 k-points) to 61 min (bands at 265 k-points) on 16 vCPUs (AMD EPYC), summing to 3.0 h.", "BoltzTraP2, band interpolation and Boltzmann transport (8 atoms, 17 bands, 796 irreducible k-points): 32 s on 4 vCPUs (AMD EPYC).", "BoltzTraP2, band interpolation and search for valleys (8 atoms, 17 bands, 796 irreducible k-points): 23 s on 4 vCPUs (AMD EPYC).", "Together these used 49 vCPU-hours."]}}